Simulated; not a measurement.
{"formula": "Ti3Al", "space_group": "P6_3/mmc", "property": "surface energy and work function", "of": {"face": "(1 0 -1 0)", "termination": "2 Ti, with TiAl at 0.83 Å beneath it as cut"}, "method": {"name": "r²SCAN on a slab", "program": "dft", "known_error": "In our r²SCAN tests, work functions were 0.2 eV too low on average and up to 0.7 (37 faces of 16 crystals), and five elements' mean surface energies within 21% of measurement; compounds' are untested."}, "notes": ["The surface stress is rough: in our test on one face of a metal, it went from 0.8 to 1.9 N/m with the mesh and the thickness.", "The cut breaks 30.1 Ti–Ti (2.87 to 2.93 Å) and 15.0 Ti–Al (2.87 Å) bonds per nm², for the two new faces together.", "The slab is bare and stoichiometric. A learned potential (PET-OMat) chose its cut and starting positions, from which r²SCAN relaxed it. A reconstruction may have been missed, and no other thickness was tried."], "caution": "The crystal's structure or ground state is in some doubt; see the notes after the results.", "values": {"surface_energy_J_per_m2": 2.21, "work_function_eV": 3.48, "tensile_surface_stress_averaged_over_directions_N_per_m": 1.6, "outer_atoms_move_out_from_slab_middle_A": {"Ti": -0.08}}, "structure": {"cell": {"a": 5.747, "c": 4.631}, "sites": [["Ti", "6h", 0.8298, 0.6596, 0.25], ["Al", "2c", "1/3", "2/3", 0.25]], "relaxed_in": "r²SCAN", "starting_structure": "a calculated one from the Materials Project", "slab": {"atoms": 24, "thickness_A": 14.9, "surface_cell": {"a": 4.63, "b": 5.75, "gamma": 90.0}}}, "ground_state": {"method": "r²SCAN", "program": "dft", "energy_above_hull_meV_per_atom": 0, "magnetic_order": "none"}, "notes_on_the_results": {"notes": ["Another cut of this face gives 2.17 J/m².", "The remaining notes are on the crystal's structure and ground state.", "Learned potentials relaxed some other structures of this formula and put them higher, and DFT didn't calculate them, so one may still be lower."]}, "run_times": {"this_property": ["The learned potential PET-OMat, first guess at the structure, which DFT may not use (8 atoms): 8 s on 4 vCPUs (AMD EPYC).", "The learned potential PET-OMat, screening and relaxations of candidate slabs, 3 runs (at most 112 atoms): from 31 s (1 face) to 98 s (12 faces) on 16 vCPUs (AMD EPYC), summing to 2.9 min.", "r²SCAN relaxation in a fixed cell, 4 runs (24 atoms, cell with vacuum): from 48 s (49 k-points, 4 steps) to 78 s (56 k-points, 4 steps) on 16 vCPUs, summing to 4.2 min.", "r²SCAN single point, 4 runs (24 atoms, cell with vacuum): from 18 s (100 k-points) to 48 s (120 k-points) on 16 vCPUs, summing to 1.8 min.", "r²SCAN single point, 3 runs (8 atoms): from 9 s (1,400 k-points) to 39 s (1,680 k-points) on 4 vCPUs (AMD EPYC), summing to 75 s.", "Together these used 2.5 vCPU-hours.", "These runs were for 4 cuts of its faces together."]}}